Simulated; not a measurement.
{"formula": "VW2MoCr", "space_group": "P2_1/m", "property": "relaxed structure and formation energy", "method": {"name": "r²SCAN", "program": "dft", "known_error": "On magnetic metals in our tests, it missed measured formation enthalpies by 0.08 eV per atom and volumes by 2% on average. Its competing phases and elements may have used any of our builds. Put on one zero, their energies agreed within 0.13 meV per atom in nine of ten, but about one magnetic run in fifty ended in another state."}, "notes": ["A learned potential took the relaxation's first steps, and DFT finished it. No distortion of lower symmetry was looked for, except any that an order of spins or orbitals brings, so the crystal may be unstable against one.", "The values with spin–orbit coupling rest on a further run, with no atom moved and the spins started along c. All the others leave it out.", "The hull is built from a list of measured and predicted phases of these elements, in the same method. Most of those were relaxed by a learned potential and then loosely by DFT, which in a few left the potential's cell as it was.", "In our tests the cohesive energies of 22 transition metals missed by 0.4 eV per atom on average, and a compound carries its elements' errors in proportion.", "The states at the Fermi level are averaged over about 0.1 eV.", "A label such as W1 counts that element's sites, in the structure's order.", "Our list of phases has no other structure of this formula, so none was compared.", "r²SCAN puts the magnetic metals Cr, Fe and Co too low in energy beside many of their compounds, so one that has been made can seem unstable, most of all where that element is among its competing phases. In our tests, the formation energies of CoSb, Co₂P, Zr₂Co, HfCo₂, FeGe, FeSi and Cr₃Si lay about 0.1 to 0.2 eV per atom above measured ones, but those of Pt's alloys with Cr or Fe (CrPt₃, FePt, FePt₃ and Fe₃Pt) lay about as far below.", "r²SCAN can give a metal moments that are too large, or that the real one lacks, and can choose the wrong order."], "caution": "Some of these results are doubtful; see the notes after them.", "structure": {"cell": {"a": 5.083, "b": 4.351, "c": 6.693, "beta": 101.7}, "sites": [["V", "2e", 0.0454, 0.25, 0.3548], ["W", "2e", 0.4546, 0.25, 0.1507], ["W", "2e", 0.854, 0.25, 0.9476], ["Mo", "2e", 0.6509, 0.25, 0.5499], ["Cr", "2e", 0.2483, 0.25, 0.748]], "relaxed_in": "r²SCAN", "before_relaxation": {"source": "a calculated one from the Alexandria database", "space_group": "P2_1/m", "cell": {"a": 5.1, "b": 4.378, "c": 6.735, "beta": 101.66}, "sites": [["V", "2e", 0.0458, 0.25, 0.3547], ["W", "2e", 0.4545, 0.25, 0.1509], ["W", "2e", 0.8539, 0.25, 0.948], ["Mo", "2e", 0.6518, 0.25, 0.5502], ["Cr", "2e", 0.2478, 0.25, 0.7471]]}}, "values": {"formation_energy_eV_per_atom": 0.027, "energy_above_hull_meV_per_atom": 108, "cohesive_energy_eV_per_atom": 5.92, "band_gap_eV": 0.0, "states_at_fermi_level_per_eV_per_atom": 0.46, "unenhanced_sommerfeld_coefficient_mJ_per_K2_per_mol_of_atoms": 1.1, "density_g_per_cm3": 12.98, "volume_Å3_per_atom": 14.49, "magnetic_order": "antiferromagnetic", "kind_of_order_is_decided_in_this_method": false, "net_moment_μB_per_formula_unit": 0.0, "formation_energy_with_spin_orbit_eV_per_atom": 0.036, "band_gap_with_spin_orbit_eV": 0.0, "states_at_fermi_level_with_spin_orbit_per_eV_per_atom": 0.46, "dimensions_of_bonding": 3, "is_polar": false, "nearest_neighbours_Å": {"V–Mo": 2.61, "W–Cr": 2.62, "W–Mo": 2.65}, "neighbours": {"V": "4 Mo (1 at 2.61, 2 at 2.67 and 1 at 3.09 Å), 3 Cr (1 at 2.62 and 2 at 2.65 Å), 5 W (2 at 2.70 to 2.71 and 3 at 3.04 to 3.08 Å) and 2 V at 3.01 Å", "W1": "3 Mo (1 at 2.66 and 2 at 3.08 Å), 3 Cr (2 at 2.66 and 1 at 2.69 Å), 6 W (3 at 2.66 to 2.68 and 3 at 3.06 to 3.08 Å) and 2 V at 2.71 and 3.04 Å", "W2": "4 Cr (1 at 2.62 and 3 at 3.10 Å), 6 W (5 at 2.65 to 2.68 and 1 at 3.08 Å), 1 Mo at 2.65 Å and 3 V (1 at 2.70 and 2 at 3.08 Å)", "Mo": "4 V (1 at 2.61, 2 at 2.67 and 1 at 3.09 Å), 4 W (1 at 2.65, 1 at 2.66 and 2 at 3.08 Å), 4 Cr (1 at 2.65 and 3 at 3.06 Å) and 2 Mo at 2.67 Å", "Cr": "7 W (4 at 2.62 to 2.69 and 3 at 3.10 Å), 3 V (1 at 2.62 and 2 at 2.65 Å) and 4 Mo (1 at 2.65 and 3 at 3.06 Å)"}, "lowest_mixture_of_other_formulas": [{"formula": "V2W7", "space_group": "P-3m1", "share_of_atoms": 0.45, "formation_energy_eV_per_atom": -0.087, "structure_is_by_analogy": true}, {"formula": "VWMo2", "space_group": "Fm-3m", "share_of_atoms": 0.2, "formation_energy_eV_per_atom": -0.111, "structure_is_from": "OQMD"}, {"formula": "Cr", "share_of_atoms": 0.2}, {"formula": "VMo2", "space_group": "I4/mmm", "share_of_atoms": 0.15, "formation_energy_eV_per_atom": -0.131, "structure_is_from": "Alexandria"}], "energy_above_that_mixture_meV_per_atom": 108}, "notes_on_the_results": {"notes": ["The formation energy is relative to bcc V, bcc W, bcc Mo and antiferromagnetic bcc Cr.", "The magnetic order is undecided, since the lowest states are too close to rank with confidence."]}, "run_times": {"relaxation_and_ground_state": ["The learned potential PET-OMat, first guess at the structure, which DFT may not use (10 atoms): 6 s on 4 vCPUs (Intel Xeon).", "r²SCAN single point, 3 runs (10 atoms): from 14 s to 16 s (both of those: 60 k-points, spin-polarised) on 4 vCPUs (AMD EPYC), summing to 45 s.", "r²SCAN single point, 7 runs: from 13 s (10 atoms, 224 k-points, spin-polarised, light settings) to 56 s (20 atoms, 320 k-points, spin-polarised) on 16 vCPUs (AMD EPYC), summing to 2.9 min.", "r²SCAN relaxation, 7 runs: from 10 s (10 atoms, 240 k-points, 6 steps) to 2.1 min (20 atoms, 120 k-points, spin-polarised, 12 steps) on 16 vCPUs (AMD EPYC), summing to 7.1 min.", "r²SCAN single point, 3 runs (10 atoms, spin-polarised, light settings): from 26 s to 34 s (both of those: 200 k-points) on 16 vCPUs (AMD EPYC), summing to 93 s.", "r²SCAN single point with band energies (20 atoms, 320 k-points, bands at 234 k-points, spin-polarised): 2.0 min on 16 vCPUs (AMD EPYC).", "r²SCAN single point with density of states (20 atoms, 72 k-points, 576-point k-mesh for the density of states, spin-polarised): 63 s on 16 vCPUs (AMD EPYC).", "r²SCAN+SOC single point with density of states (20 atoms, 72 k-points, 576-point k-mesh for the density of states): 3.7 min on 16 vCPUs (AMD EPYC).", "Together these used 4.9 vCPU-hours."]}}